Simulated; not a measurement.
{"material": "amorphous SiO₂/largely crystalline HfO₂ with an oxide layer of 75% Al and 25% Zr", "family": "dipole layers between amorphous silica and largely crystalline hafnia", "design": {"dopant": "Al", "codopant": "Zr", "share": 25}, "added_cations_1e14_per_cm2": {"Al": 5.44, "Zr": 1.81}, "method": "Learned potentials made this structure. NEP89 quenched the two films, and PET-MAD relaxed them, and then, with every mass set to 25 u, melted the middle of the stack at 5000 K, held it at 3200 K for 4.5 ps, cooled it to 1400 K in 9 ps and then to 100 K, and relaxed it. r²SCAN at 500 eV (PAW, Γ point, dipole correction) then relaxed it for up to 12 steps, towards 0.12 eV/Å. Atoms tagged 0 stayed where the potentials put them, and those tagged 2 moved as one body. The undoped stacks' and crystalline oxides' values were calculated beforehand in the DFT code, with the same PAW files. A threshold shift is the vacuum step of a blank, which is the same stack with a layer of HfO₂, less this stack's.", "check_against_measurements": "This method missed its check: for six elements, differences between mean shifts were 0.32 V off, where 0.25 was allowed and predicting no change gives 0.44. That supports a large change's direction, and not its size. The other quantities are unchecked. Measured with Al alone, in other stacks: +40 mV for each 10¹⁴/cm² (Suarez-Segovia et al., IEEE Electron Device Letters), and +0.12 V for 0.56 nm of its oxide (Zheng et al., IEEE Transactions on Electron Devices, 2022). No measured shift was compared for Zr.", "limits": "There is no silicon channel, gate metal or fixed charge, and the layer was put at the interface by hand. The potentials have no explicit long-range electrostatics. PET-MAD's energies favour large dipoles more than r²SCAN's do, so it probably exaggerates differences between layers. The slab's free faces can set its gap. The melt's height is fixed by an assumed volume for each oxide, which the added thickness mostly repeats.", "note": "This is one small glass. Its step scatters from glass to glass by 0.6 to 1.2 V, depending on the layer, so only the mean of many is a prediction. A state's shares are as the DFT code divides it among the atoms, and another division would give other shares.", "zero_of_the_shifts": "The blank only adds HfO₂ to HfO₂, which should shift nothing, yet its vacuum step lies 0.26 ± 0.05 V from that of the stack with no layer, for an unknown cause. So the zero of these shifts is unsure by about that much, and those from the blank were mostly more negative than the measured ones.", "threshold_shift_of_all_cells_V": {"mean": 0.137, "standard_error": 0.077, "cells": 126, "mean_from_the_stack_with_no_layer": 0.397}, "r2SCAN": {"vacuum_step_hafnia_less_silica_eV": -2.809, "slab_gap_eV": 3.631, "highest_filled_state_shares": {"Si": 0.03, "O": 0.94, "Hf": 0.0, "Zr": 0.02, "Al": 0.01}, "lowest_empty_state_shares": {"Si": 0.0, "O": 0.4, "Hf": 0.6, "Zr": 0.0, "Al": 0.0}, "threshold_shift_V": 1.204, "largest_force_left_eV_per_angstrom": 0.117, "dopants": {"Al": {"effective_coordination_number": 4.09, "oxygen_bond_angstrom": 1.779, "share_of_its_oxygens_on_Si": 0.32, "share_of_its_oxygens_on_Hf": 0.73}, "Zr": {"effective_coordination_number": 4.43, "oxygen_bond_angstrom": 2.018, "share_of_its_oxygens_on_Si": 0.4, "share_of_its_oxygens_on_Hf": 0.5}}, "Si_O_Si_bridges": 42, "oxygens_on_one_Si": 13, "O_O_bonds": 0}, "structure_from_the_learned_potentials": {"cell_angstrom": [10.5, 10.5, 29.0], "elements": "Si Si O O Si O O Si O Si Si Si O O O O Si Si O O O O Si O O O O O Si O Si O O O O O Si O Si O Si O O O O O O O O O Si O Si Si Si Si O Si O O O O O Si Si O O O O O O Si O Hf O Hf O O O O O O O O O Hf O Hf Hf O O O O O O Hf Hf O Hf Hf O O O O O O Hf Hf O Hf Hf Hf O O Hf O Hf O O Hf O Hf O O Hf Hf O Hf O O O O O O Hf O O O O Hf O Hf O O Zr O Zr Al O O Al O Al O Al Al O O Al O O O O O O", "tags": "011000010001101000101101010110100101011010111000000101110001111011010101222121111121211212211212111121122221112122212222222212112221112211221111111111111111111111111", "positions_angstrom": [[4.136, 7.156, 6.484], [7.39, 0.378, 11.488], [10.068, 2.781, 10.332], [8.192, 3.64, 8.803], [0.783, 10.255, 6.136], [3.46, 0.611, 9.169], [5.888, 6.121, 8.703], [4.669, 6.23, 11.837], [10.328, 5.417, 8.081], [1.398, 2.364, 6.63], [1.23, 7.497, 6.056], [7.733, 5.723, 12.118], [7.735, 9.582, 10.543], [1.045, 3.868, 6.206], [5.124, 2.98, 11.106], [9.166, 0.664, 9.002], [3.33, 0.616, 7.561], [4.938, 7.411, 9.1], [6.134, 5.596, 12.227], [4.761, 0.127, 7.022], [4.278, 2.094, 13.616], [8.572, 5.864, 13.568], [5.347, 4.935, 7.681], [3.041, 0.705, 11.84], [4.253, 4.158, 8.59], [8.142, 0.116, 12.896], [7.31, 9.97, 7.238], [1.046, 6.772, 10.264], [8.737, 8.294, 10.531], [4.71, 5.647, 6.365], [8.497, 3.182, 10.341], [0.608, 2.029, 8.011], [0.932, 1.259, 5.501], [1.066, 0.674, 10.192], [3.703, 7.352, 8.043], [3.738, 5.113, 11.1], [5.804, 9.42, 7.306], [7.73, 1.833, 10.808], [2.387, 9.963, 15.596], [8.168, 1.87, 6.856], [10.478, 1.531, 9.401], [9.794, 10.191, 6.733], [10.375, 6.397, 15.47], [5.819, 0.595, 11.887], [2.045, 8.666, 11.975], [0.265, 6.257, 5.612], [1.03, 7.616, 7.685], [5.348, 8.243, 6.238], [2.071, 10.156, 7.155], [5.714, 8.797, 8.81], [7.937, 3.423, 7.229], [2.674, 2.822, 10.237], [8.584, 0.428, 7.48], [2.596, 1.195, 10.408], [3.986, 3.774, 10.22], [0.841, 7.724, 11.607], [6.418, 3.913, 7.052], [10.377, 4.962, 6.519], [2.784, 7.264, 5.628], [4.716, 7.398, 10.691], [10.055, 8.694, 11.375], [8.291, 4.425, 11.338], [0.458, 6.744, 12.866], [0.256, 6.779, 8.85], [5.452, 2.095, 12.461], [7.992, 7.086, 11.31], [2.973, 2.084, 6.932], [9.34, 7.642, 9.148], [0.846, 8.879, 5.285], [3.386, 9.312, 14.266], [8.918, 4.305, 6.274], [9.823, 6.889, 13.996], [3.548, 0.296, 23.651], [10.168, 7.293, 22.187], [6.034, 2.044, 21.887], [8.864, 5.637, 19.561], [6.032, 5.543, 21.894], [4.586, 7.27, 20.12], [4.671, 4.099, 15.922], [7.099, 2.308, 18.559], [7.671, 6.795, 16.196], [10.392, 8.924, 18.182], [0.782, 9.042, 21.895], [10.125, 5.863, 17.991], [0.78, 5.544, 21.9], [1.016, 7.31, 17.337], [10.076, 1.507, 17.935], [2.255, 2.045, 23.279], [6.028, 0.469, 17.986], [8.796, 3.792, 23.656], [8.757, 2.049, 21.691], [6.141, 1.723, 16.104], [10.062, 0.236, 20.059], [3.51, 2.051, 21.695], [7.576, 7.49, 18.958], [10.167, 3.794, 22.184], [3.419, 2.106, 19.538], [7.589, 0.024, 19.269], [8.901, 5.247, 16.389], [8.818, 1.89, 19.491], [6.032, 9.043, 21.892], [3.677, 0.269, 16.253], [9.592, 3.758, 19.997], [3.508, 9.042, 21.698], [3.546, 3.793, 23.653], [8.754, 5.543, 21.699], [2.254, 5.542, 23.284], [3.582, 9.051, 19.552], [4.988, 9.137, 18.173], [8.854, 8.936, 19.569], [2.254, 9.042, 23.282], [0.197, 1.685, 15.917], [8.796, 0.296, 23.646], [8.795, 7.294, 23.657], [7.503, 9.042, 23.28], [9.914, 7.27, 20.178], [10.171, 0.294, 22.178], [6.355, 3.792, 23.705], [3.505, 5.543, 21.697], [7.505, 2.045, 23.276], [3.545, 7.293, 23.652], [4.92, 0.294, 22.181], [6.357, 0.296, 23.705], [1.105, 3.792, 23.711], [3.605, 5.58, 19.52], [7.503, 5.542, 23.282], [2.123, 2.713, 16.081], [6.157, 3.696, 17.39], [1.108, 0.295, 23.705], [1.105, 7.296, 23.715], [6.355, 7.294, 23.708], [1.522, 0.32, 14.388], [4.729, 0.411, 19.981], [10.397, 3.688, 16.476], [4.917, 3.793, 22.18], [8.757, 9.04, 21.697], [4.557, 3.825, 20.091], [2.364, 7.401, 18.897], [0.783, 2.045, 21.892], [4.918, 7.291, 22.181], [4.598, 2.176, 17.944], [6.371, 7.763, 17.245], [7.678, 4.869, 18.142], [2.268, 3.766, 18.816], [7.861, 9.637, 14.569], [6.221, 8.75, 14.166], [4.028, 2.115, 15.541], [1.545, 4.013, 17.162], [7.557, 3.824, 15.841], [6.728, 2.608, 13.356], [7.399, 2.33, 14.914], [4.112, 6.809, 13.213], [0.64, 0.081, 18.454], [2.252, 0.254, 19.252], [4.048, 5.676, 16.388], [2.437, 10.04, 12.936], [7.058, 9.596, 16.726], [1.993, 8.461, 16.153], [4.626, 8.046, 14.307], [9.322, 8.394, 14.267], [4.944, 5.539, 17.985], [1.214, 0.184, 16.744], [8.83, 1.282, 15.214], [2.321, 5.601, 16.834], [4.754, 7.206, 15.922]]}, "structure_after_r2SCAN": {"cell_angstrom": [10.5, 10.5, 29.0], "elements": "Si Si O O Si O O Si O Si Si Si O O O O Si Si O O O O Si O O O O O Si O Si O O O O O Si O Si O Si O O O O O O O O O Si O Si Si Si Si O Si O O O O O Si Si O O O O O O Si O Hf O Hf O O O O O O O O O Hf O Hf Hf O O O O O O Hf Hf O Hf Hf O O O O O O Hf Hf O Hf Hf Hf O O Hf O Hf O O Hf O Hf O O Hf Hf O Hf O O O O O O Hf O O O O Hf O Hf O O Zr O Zr Al O O Al O Al O Al Al O O Al O O O O O O", "tags": "011000010001101000101101010110100101011010111000000101110001111011010101222121111121211212211212111121122221112122212222222212112221112211221111111111111111111111111", "positions_angstrom": [[4.136, 7.156, 6.484], [7.348, 0.326, 11.38], [10.046, 2.749, 10.357], [8.192, 3.64, 8.803], [0.783, 10.255, 6.136], [3.46, 0.611, 9.169], [5.888, 6.121, 8.703], [4.636, 6.176, 11.804], [10.328, 5.417, 8.081], [1.398, 2.364, 6.63], [1.23, 7.497, 6.056], [7.706, 5.684, 12.08], [7.721, 9.531, 10.454], [1.045, 3.868, 6.206], [5.09, 2.911, 10.984], [9.166, 0.664, 9.002], [3.33, 0.616, 7.561], [4.938, 7.411, 9.1], [6.11, 5.576, 12.214], [4.761, 0.127, 7.022], [4.254, 2.024, 13.486], [8.57, 5.801, 13.526], [5.347, 4.935, 7.681], [3.038, 0.714, 11.785], [4.253, 4.158, 8.59], [8.077, 0.052, 12.797], [7.31, 9.97, 7.238], [1.052, 6.734, 10.246], [8.727, 8.258, 10.496], [4.71, 5.647, 6.365], [8.475, 3.147, 10.322], [0.608, 2.029, 8.011], [0.932, 1.259, 5.501], [1.047, 0.649, 10.181], [3.703, 7.352, 8.043], [3.717, 5.051, 11.09], [5.804, 9.42, 7.306], [7.68, 1.796, 10.736], [2.298, 9.896, 15.457], [8.168, 1.87, 6.856], [10.474, 1.526, 9.393], [9.794, 10.191, 6.733], [10.339, 6.353, 15.355], [5.769, 0.511, 11.752], [2.055, 8.648, 11.873], [0.265, 6.257, 5.612], [1.03, 7.616, 7.685], [5.348, 8.243, 6.238], [2.071, 10.156, 7.155], [5.714, 8.797, 8.81], [7.937, 3.423, 7.229], [2.609, 2.824, 10.193], [8.584, 0.428, 7.48], [2.565, 1.198, 10.367], [3.942, 3.743, 10.168], [0.84, 7.713, 11.55], [6.418, 3.913, 7.052], [10.377, 4.962, 6.519], [2.784, 7.264, 5.628], [4.704, 7.366, 10.689], [10.045, 8.673, 11.335], [8.263, 4.375, 11.336], [0.466, 6.726, 12.802], [0.256, 6.779, 8.85], [5.41, 2.015, 12.318], [7.996, 7.058, 11.306], [2.973, 2.084, 6.932], [9.332, 7.607, 9.13], [0.846, 8.879, 5.285], [3.345, 9.291, 14.15], [8.918, 4.305, 6.274], [9.806, 6.868, 13.893], [3.369, 0.187, 23.386], [9.988, 7.184, 21.922], [5.855, 1.935, 21.622], [8.732, 5.54, 19.302], [5.852, 5.434, 21.63], [4.438, 7.153, 19.866], [4.567, 4.022, 15.688], [6.981, 2.222, 18.312], [7.624, 6.768, 15.994], [10.235, 8.832, 17.923], [0.603, 8.933, 21.63], [10.016, 5.723, 17.776], [0.601, 5.435, 21.636], [0.874, 7.224, 17.11], [9.976, 1.439, 17.704], [2.076, 1.935, 23.014], [5.899, 0.383, 17.78], [8.617, 3.683, 23.391], [8.578, 1.94, 21.427], [6.03, 1.609, 15.888], [9.92, 0.124, 19.805], [3.331, 1.942, 21.43], [7.431, 7.38, 18.746], [9.988, 3.685, 21.919], [3.261, 2.011, 19.275], [7.447, -0.05, 19.076], [8.778, 5.16, 16.142], [8.687, 1.793, 19.23], [5.853, 8.934, 21.627], [3.562, 0.197, 16.161], [9.444, 3.652, 19.756], [3.329, 8.933, 21.434], [3.366, 3.684, 23.389], [8.575, 5.434, 21.434], [2.074, 5.433, 23.019], [3.438, 8.942, 19.29], [4.894, 9.026, 17.967], [8.698, 8.837, 19.306], [2.074, 8.933, 23.018], [0.113, 1.595, 15.672], [8.617, 0.187, 23.381], [8.616, 7.184, 23.392], [7.324, 8.933, 23.015], [9.772, 7.181, 19.92], [9.992, 0.185, 21.914], [6.176, 3.683, 23.44], [3.326, 5.434, 21.432], [7.325, 1.935, 23.011], [3.366, 7.184, 23.387], [4.741, 0.185, 21.916], [6.178, 0.186, 23.44], [0.926, 3.683, 23.446], [3.443, 5.488, 19.246], [7.323, 5.433, 23.017], [2.014, 2.637, 15.894], [6.031, 3.623, 17.17], [0.928, 0.186, 23.44], [0.926, 7.186, 23.45], [6.175, 7.185, 23.443], [1.466, 0.283, 14.231], [4.575, 0.327, 19.722], [10.277, 3.611, 16.184], [4.738, 3.684, 21.915], [8.578, 8.931, 21.432], [4.386, 3.724, 19.842], [2.218, 7.309, 18.682], [0.604, 1.936, 21.627], [4.738, 7.182, 21.916], [4.476, 2.123, 17.708], [6.271, 7.678, 17.031], [7.536, 4.805, 17.892], [2.088, 3.64, 18.586], [7.798, 9.57, 14.463], [6.147, 8.681, 14.061], [3.913, 2.03, 15.381], [1.395, 3.937, 16.936], [7.428, 3.741, 15.628], [6.69, 2.541, 13.179], [7.3, 2.227, 14.741], [4.022, 6.716, 13.168], [0.492, -0.012, 18.227], [2.101, 0.135, 19.026], [3.937, 5.587, 16.157], [2.411, 10.026, 12.821], [6.989, 9.518, 16.576], [1.91, 8.383, 15.98], [4.546, 8.003, 14.184], [9.301, 8.365, 14.162], [4.822, 5.432, 17.76], [1.089, 0.088, 16.543], [8.725, 1.192, 15.062], [2.23, 5.507, 16.67], [4.654, 7.132, 15.772]]}, "run_times": ["melt and quench of 2 cells with the learned potential PET-MAD, 64 runs (165 atoms): 2,112 to 6,407 s each on 4 vCPUs (AMD EPYC, Intel Xeon).", "r²SCAN relaxation, 128 runs (165 atoms): 99 to 1,020 s each on 16 vCPUs (AMD EPYC, Intel Xeon).", "HSE06 single point, 3 runs (165 atoms): 383 to 416 s each on 16 vCPUs (AMD EPYC)."]}